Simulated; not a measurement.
{"formula": "Mg2PdBi", "space_group": "P4/mmm", "property": "relaxed structure and formation energy", "method": {"name": "r²SCAN", "program": "our DFT code", "known_error": "On compounds other than oxides and halides in our tests, it missed measured formation enthalpies by 0.06 eV per atom and volumes by 1.6% on average. Its competing phases and elements may have used any of our builds. Put on one zero, their energies agreed within 0.13 meV per atom in nine of ten, but about one magnetic run in fifty ended in another state."}, "notes": ["A learned potential took the relaxation's first steps, and DFT finished it. No distortion of lower symmetry was looked for, except any that an order of spins or orbitals brings, so the crystal may be unstable against one.", "The values with spin–orbit coupling rest on a further run, with no atom moved. All the others leave it out. In our tests on six compounds, our DFT code and VASP differed by 0.01 eV per atom on average in the coupling's effect on the formation energy.", "The hull is built from a list of measured and predicted phases of these elements, in the same method. Most of those were relaxed by a learned potential and then loosely by DFT, which in a few left the potential's cell as it was.", "In our tests the cohesive energies of 22 transition metals missed by 0.4 eV per atom on average, and a compound carries its elements' errors in proportion.", "Without spin–orbit coupling, which lowers free atoms of Tl, Pb, Bi and Po, the cohesive energy is too high.", "The states at the Fermi level are averaged over about 0.1 eV.", "The formation energy is relative to hcp Mg, fcc Pd (ferromagnetic in r²SCAN, unlike the real metal; the moments lower that metal by about 10 meV per Pd atom) and rhombohedral Bi.", "Our list of phases has no other structure of this formula, so none was compared."], "structure": {"cell": {"a": 3.295, "c": 7.767}, "sites": [["Mg", "2g", 0, 0, 0.1905], ["Pd", "1c", 0.5, 0.5, 0], ["Bi", "1d", 0.5, 0.5, 0.5]], "relaxed_in": "r²SCAN", "before_relaxation": {"source": "a calculated one from the Alexandria database", "space_group": "P4/mmm", "cell": {"a": 3.299, "c": 7.958}, "sites": [["Mg", "2g", 0, 0, 0.1894], ["Pd", "1c", 0.5, 0.5, 0], ["Bi", "1d", 0.5, 0.5, 0.5]]}}, "values": {"formation_energy_eV_per_atom": -0.387, "energy_above_hull_meV_per_atom": 112, "cohesive_energy_eV_per_atom": 2.84, "band_gap_eV": 0.0, "states_at_fermi_level_per_eV_per_atom": 0.35, "unenhanced_sommerfeld_coefficient_mJ_per_K2_per_mol_of_atoms": 0.83, "density_g_per_cm3": 7.17, "volume_Å3_per_atom": 21.08, "magnetic_order": "none", "formation_energy_with_spin_orbit_eV_per_atom": -0.368, "band_gap_with_spin_orbit_eV": 0.0, "states_at_fermi_level_with_spin_orbit_per_eV_per_atom": 0.37, "dimensions_of_bonding": 3, "is_polar": false, "nearest_neighbours_Å": {"Mg–Pd": 2.76, "Bi–Bi": 3.29}, "neighbours": {"Mg": "4 Pd at 2.76 Å, 5 Mg (1 at 2.96 and 4 at 3.29 Å) and 4 Bi at 3.35 Å", "Pd": "8 Mg at 2.76 Å [cube]", "Bi": "4 Bi at 3.29 Å and 8 Mg at 3.35 Å"}, "shortest_distances_of_other_pairs_Å": {"Pd–Pd": 3.29, "Pd–Bi": 3.88}, "lowest_mixture_of_other_formulas": [{"formula": "Mg3Bi2", "space_group": "Ia-3", "share_of_atoms": 0.417, "formation_energy_eV_per_atom": -0.324, "structure_is_from": "the Materials Project"}, {"formula": "MgPd", "space_group": "Pm-3m", "share_of_atoms": 0.333, "formation_energy_eV_per_atom": -0.717, "structure_is_from": "the Materials Project"}, {"formula": "MgPdBi", "space_group": "F-43m", "share_of_atoms": 0.25, "formation_energy_eV_per_atom": -0.501, "structure_is_by_analogy": true}], "energy_above_that_mixture_meV_per_atom": 112}, "notes_on_the_results": {"notes": ["No moments survive from a start with parallel spins."]}, "run_times": {"relaxation_and_ground_state": ["The learned potential PET-MAD, first guess at the structure, which DFT may not use (4 atoms): 12 s on 4 vCPUs (AMD EPYC).", "Our DFT code, r²SCAN single point, 3 runs (4 atoms): from 8 s (384 k-points, spin-polarised, light settings) to 9 s (100 k-points, spin-polarised) on 4 vCPUs (AMD EPYC), summing to 25 s.", "Our DFT code, r²SCAN relaxation (4 atoms, 432 k-points, 10 steps): 17 s on 4 vCPUs (AMD EPYC).", "Our DFT code, r²SCAN relaxation (4 atoms, 2,352 k-points, 8 steps): 15 s on 16 vCPUs (AMD EPYC).", "Our DFT code, r²SCAN single point with band energies (4 atoms, 576 k-points, bands at 228 k-points): 12 s on 4 vCPUs (AMD EPYC).", "Our DFT code, r²SCAN single point with density of states (4 atoms, 1,600 k-points): 15 s on 4 vCPUs (AMD EPYC).", "Our DFT code, r²SCAN+SOC single point with density of states (4 atoms, 1,600 k-points): 16 s on 16 vCPUs (AMD EPYC).", "Together these used 14 vCPU-minutes."]}}